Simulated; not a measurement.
{"formula": "Rh2TiGe", "space_group": "I4/mmm", "property": "electric field gradients and quadrupole couplings", "method": {"name": "r²SCAN", "program": "dft", "known_error": "In our tests on 74 crystals, 83 quadrupole couplings of various elements lay typically 10% from the measured ones, and within 25% four times in five, though small ones can be far off."}, "notes": ["The gradients are for atoms at rest. Vzz is the tensor's principal value of largest size. A coupling is the size of eQVzz/h, for the isotope's tabulated quadrupole moment Q (Stone, IAEA, INDC(NDS)-0833, 2021)."], "caution": "Some of these results are doubtful; see the notes after them.", "structure": {"cell": {"a": 3.959, "c": 7.185}, "sites": [["Rh", "4d", 0, 0.5, 0.25], ["Ti", "2a", 0, 0, 0], ["Ge", "2b", 0, 0, 0.5]], "relaxed_in": "r²SCAN", "starting_structure": "a calculated one from the Open Quantum Materials Database"}, "values": {"sites": {"Rh": {"Vzz_1e21_V_per_m2": -1.51, "asymmetry": 0.0}, "Ti": {"Vzz_1e21_V_per_m2": -1.86, "asymmetry": 0.0, "Vzz_axis": "along c", "isotope": "49Ti", "quadrupole_coupling_size_MHz": 11.1, "highest_NQR_line_MHz": 2.38}, "Ge": {"Vzz_1e21_V_per_m2": 1.88, "asymmetry": 0.0, "isotope": "73Ge", "quadrupole_coupling_size_MHz": 8.91, "highest_NQR_line_MHz": 1.49}}}, "ground_state": {"method": "r²SCAN", "program": "dft", "energy_above_hull_meV_per_atom": 0, "magnetic_order": "none"}, "notes_on_the_results": {"notes": ["At Rh and Ge, a coarser mesh of k-points may change the gradient by up to a quarter, or by 0.04 × 10²¹ V/m² where it is small."]}, "run_times": {"this_property": ["r²SCAN single point with electric field gradients (4 atoms, 18,000 k-points): 18 s on 16 vCPUs (AMD EPYC).", "r²SCAN single point with electric field gradients (4 atoms, 7,776 k-points): 27 s on 4 vCPUs (AMD EPYC).", "Together these used 6.6 vCPU-minutes."]}}